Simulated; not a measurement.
{"formula": "SrMnSbF", "space_group": "P4/nmm", "property": "surface energy and band edges", "of": {"face": "(1 0 1)", "termination": "Sb, with MnF at 0.70 Å beneath it as cut"}, "method": {"name": "r²SCAN on a slab, with HSE06 for the band edges that are marked so", "program": "dft", "known_error": "Magnets with a gap are untested, and on ten faces of other crystals ionisation energies were on average 0.8 eV too low in r²SCAN and 0.4 eV off in HSE06, and up to 1.7 and 1.1 too low."}, "notes": ["The slab was started in the crystal's magnetic order, and no other was tried at the face.", "The band edges are the crystal's own, and leave out the face's states in the gap.", "The moments are sizes, for each element's outermost atoms, however deep those lie. Each is within a sphere whose radius is about 0.4 of its atom's shortest bond, so a change in that bond at the face changes the value by that alone.", "The cut breaks 8.9 Sr–Sb (3.53 Å), 4.4 Mn–Sb (2.74 Å) and 4.4 Sr–F (2.52 Å) bonds per nm², besides 4.4 Mn–Mn (3.05 Å) contacts, for the two new faces together.", "The slab's atoms weren't shaken in DFT, so any distortion that orders the orbitals at the face may have been missed. In our tests with a U on six faces whose ions have a choice of orbitals, shaking lowered two surface energies, by 12 and 23%.", "The slab is bare and stoichiometric. A learned potential (PET-OMat) chose its cut and starting positions, from which r²SCAN relaxed it, with its middle held. A reconstruction may have been missed.", "The values leave out spin–orbit coupling.", "The remaining notes are on the crystal's structure and ground state.", "r²SCAN can choose the wrong magnetic order, or give one to a crystal that really has none."], "caution": "Some of these results are doubtful; see the notes after them.", "values": {"surface_energy_J_per_m2": 0.74, "ionisation_energy_eV": 4.57, "electron_affinity_eV": 3.68, "ionisation_energy_hse06_eV": 4.94, "electron_affinity_hse06_eV": 3.47, "gap_at_face_eV": 0.4, "filled_surface_states_above_valence_top_eV": 0.49, "tensile_surface_stress_averaged_over_directions_N_per_m": 0.3, "outer_atoms_move_out_from_slab_middle_A": {"Sb": 0.12}, "moment_within_spheres_of_topmost_atoms_μB": {"Mn": 4.16}, "their_moment_within_spheres_in_the_crystal_μB": {"Mn": 4.12}}, "structure": {"origin_choice": 2, "cell": {"a": 4.319, "c": 9.483}, "sites": [["Sr", "2c", 0.25, 0.25, 0.3639], ["Mn", "2a", 0.75, 0.25, 0], ["Sb", "2c", 0.25, 0.25, 0.8222], ["F", "2b", 0.75, 0.25, 0.5]], "relaxed_in": "r²SCAN", "starting_structure": "a calculated one from the Materials Project", "slab": {"atoms": 40, "thickness_A": 19.7, "surface_cell": {"a": 4.32, "b": 10.42, "gamma": 90.0}}}, "ground_state": {"method": "r²SCAN", "program": "dft", "energy_above_hull_meV_per_atom": 0, "magnetic_order": "antiferromagnetic"}, "notes_on_the_results": {"notes": ["Those differ slightly, which adds to the error of any difference between the runs, and can by itself fail a check.", "Another cut of this face gives 0.7 J/m².", "The remaining notes are on the crystal's structure and ground state.", "Without a U, the gap in r²SCAN of a compound with moments on an open d shell can be several times too narrow."]}, "run_times": {"this_property": ["The learned potential PET-OMat, first guess at the structure, which DFT may not use (8 atoms): 8 s on 4 vCPUs (AMD EPYC).", "The learned potential PET-OMat, screening and relaxations of candidate slabs, 5 runs (at most 96 atoms): from 21 s (1 face) to 2.3 min (12 faces) on 16 vCPUs (AMD EPYC), summing to 5.0 min.", "r²SCAN single point, 2 runs (48 atoms, spin-polarised, cell with vacuum): 3.9 min (25 k-points) and 13 min (81 k-points) on 16 vCPUs (AMD EPYC).", "r²SCAN single point, 5 runs (spin-polarised): from 33 s (8 atoms, 180 k-points) to 74 s (24 atoms, 8 k-points, cell with vacuum) on 4 vCPUs (Intel Xeon), summing to 4.0 min.", "r²SCAN single point, 12 runs (spin-polarised): from 13 s (24 atoms, 8 k-points, cell with vacuum) to 2.2 min (48 atoms, 15 k-points, cell with vacuum) on 16 vCPUs, summing to 7.2 min.", "r²SCAN relaxation in a fixed cell, 8 runs (spin-polarised, cell with vacuum): from 30 s (24 atoms, 18 k-points, 5 steps) to 3.2 min (40 atoms, 18 k-points, 5 steps) on 16 vCPUs, summing to 14 min.", "r²SCAN single point with band energies, 4 runs (spin-polarised, cell with vacuum): from 82 s to 6.7 min (both of those: 40 atoms, 21 k-points, bands at 21 k-points) on 16 vCPUs, summing to 14 min.", "r²SCAN single point with band energies, 2 runs (8 atoms, bands at 1 k-point, spin-polarised): 18 s (75 k-points) and 22 s (147 k-points) on 4 vCPUs (Intel Xeon).", "HSE06 single point with band energies (8 atoms, 75 k-points, bands at 1 k-point, spin-polarised): 15 s on 16 vCPUs (AMD EPYC).", "HSE06 single point, 4 runs (spin-polarised, cell with vacuum): from 80 s to 4.2 min (both of those: 24 atoms, 8 k-points) on 16 vCPUs, summing to 13 min.", "Together these used 19 vCPU-hours.", "These runs were for 5 cuts of its faces together."]}}